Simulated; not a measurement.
{"title": "On bare anatase TiO₂(101), one Ti atom takes 3 tfac", "sort": "removal by an acid", "process": "A model of a step in thermal atomic layer etching. Materials and reagents are varied systematically, so this pair needn't be a known or workable etch.", "surface": "bare anatase TiO₂(101). The reacting atom is one of the top Ti atoms, chosen for its low coordination. It starts with 5 O as neighbours.", "notation": "Each energy is that of its equation's right side less the left, so it's negative where energy is released. What isn't in square brackets is a gas. tfac is trifluoroacetylacetonate.", "series": [{"series": "On oxides, a metal atom takes 3 tfac", "what_changes": "the surface", "here": "bare anatase TiO₂(101)"}, {"series": "On bare anatase TiO₂(101), one Ti atom takes 3 of an anionic ligand", "what_changes": "the ligand", "here": "tfac"}, {"series": "On bare anatase TiO₂(101), one Ti atom takes one tfac after another", "what_changes": "their number", "here": 3}], "method": {"slab": "The slab was cut from the bulk crystal, with 4 corrugated layers, of which the lowest is held. Its back is bare and relaxed. For this record DFT relaxed all but the 48 held atoms of the slab's 192 (Ti₆₄O₁₂₈), in a periodic cell of 12.73 by 12.73 Å at 107° (1.55 nm²) that is 32.5 Å high.", "dft": "Plane-wave PAW DFT in our DFT code, with a cutoff of 570 eV (around which the plane waves fade out), the Γ point alone, Gaussian smearing of 0.02 eV and a dipole correction. Each gas is one molecule in a box, at the same cutoff. Structures were converged on r²SCAN+rVV10's own forces, to 0.03 eV/Å unless a doubt says otherwise, by our optimiser, in which a learned potential only chooses the next point. Each energy is then a single point with a search for lower electronic states, magnetic ones included. The values in HSE06-D3(BJ), rev-vdW-DF2, RPBE and ωB97M-V are such single points on r²SCAN+rVV10's structures, and not those methods' own minima or saddles. RPBE has no dispersion term, so can put a state that dispersion binds, as it does a large adsorbed molecule, far too high.", "search": "Each changed surface was searched with the potential PET-MAD-S 1.6, learned from r²SCAN without spin, with D3(BJ) added, in 432 to 816 relaxations from random starts, short hot dynamics, ligands placed anew, hops of anions and hops of protons. Only forms in which every ligand is whole and bonded to the reacting atom, and no other metal atom has moved by over 1.6 Å, were counted. Those counts include a deeper search, from new starts and with more moves of anions, for the surface with 2 tfac on its Ti atom and 2 H on its O atoms and the surface with 3 tfac on its Ti atom and 3 H on its O atoms. More starts were then made from these states' forms and their relatives' (with other ligands, or more or fewer, on this slab or a like one), and most were first relaxed and ranked with a second learned potential. Such a start led DFT to the given form of [the surface with 2 tfac on its Ti atom and 2 H on its O atoms]. This record's counts and times leave out that ranking, and the starts that weren't kept. Molecules' shapes and spins were searched with the learned potential OrbMol-v2. DFT relaxed the lowest one or few of each, and its own lowest is given. A lower form may exist."}, "known_errors": ["This sort missed our check against whether acetylacetone etches oxide powders continuously, a little or not at all, which tests only an order. Over 9 cases, the energy of an atom's whole removal from one flat face in r²SCAN+rVV10 put 7 of 20 like pairs (35%) in the measured order, where the mark was 75% and chance gives 50%. So these energies alone don't tell which oxides an acid etches. No other acid was tested. Split afterwards, 4 of 6 pairs of one valence were right, but only 3 of the other 14. The likely reason is that these energies lack the entropy of the gas that is used up, and so favour a metal that takes more ligands.", "A search with twice the effort and another seed led DFT to a form of one of the changed surfaces over 0.1 eV lower in 11 of 46 repeated cases (by up to 1.33 eV). Those repeats were made without any deeper search. On halides, slabs with 1.5 to 2.1 times the atoms changed 12 cases' energies by 0.076 eV on average (2.1% of their mean size), and by at most 0.22. VASP, on the same structures and where it found the same total moments, changed 26 cases' energies by 0.035 eV on average (1.3% of their mean size), and by at most 0.18. A finer k-mesh changed 24 cases' energies by 0.007 eV on average (0.2% of their mean size), and by at most 0.08.", "With two or more ligands on the atom, one search alone can miss a far lower form. ", "Molecules and crystals passed our check of the changes between like cases, against measured or tabulated enthalpies, which include the vibrations that these energies lack. r²SCAN+rVV10's mean errors, with their shares of the enthalpies' mean size, were 0.17 eV (5%) for 19 sublimations of halides, 0.10 eV (9%) for 13 gaseous dimers and adducts, 0.31 eV (33%) for 9 gas reactions that each exchange two to four F for Cl (half of it from InF₃ alone) and 0.33 eV (35%) for 4 reactions that form gaseous acetylacetonates. In the first two groups its values mostly lie above the enthalpies. On r²SCAN+rVV10's structures the four shares were 4, 8, 50 and 52% in HSE06-D3(BJ); 11, 10, 39 and 46% in rev-vdW-DF2; 43, 42, 41 and 53% in RPBE; 4, 5, 35 and 24% in ωB97M-V.", "Energies are electronic ones, extrapolated to no smearing, with no zero-point, thermal or entropy terms and no spin–orbit coupling. They hold for this slab and coverage, and the slab's size wasn't varied for this case.", "These are differences between minima. No barrier was calculated, nor any decomposition of the ligands, and each gas is the one written molecule, though some would condense or form larger ones."], "doubts": ["Some of these results are doubtful; see the notes after them."], "values": [{"quantity": "energy to take up the last ligand from its acid", "definition": "[the surface with 2 tfac on its Ti atom and 2 H on its O atoms] + Htfac → [the surface with 3 tfac on its Ti atom and 3 H on its O atoms]", "eV": {"r²SCAN+rVV10": -0.49, "HSE06-D3(BJ)": -0.31, "rev-vdW-DF2": -0.46, "ωB97M-V": -0.58}}], "notes": ["In the search for the surface with 2 tfac on its Ti atom and 2 H on its O atoms, the learned potential met a form 0.18 eV below the given one, in which a ligand was no longer bonded to the reacting atom, and which DFT didn't calculate. That form was passed over, so the state may be metastable.", "With 2 tfac, 1 of the surface's own O has changed site. That state's energy includes this, on which the methods can differ much.", "In the search for the surface with 3 tfac on its Ti atom and 3 H on its O atoms, the learned potential met a form 0.43 eV below its own lowest, in which a ligand was no longer bonded to the reacting atom, and which DFT didn't calculate. That form was passed over, so the state may be metastable.", "With 3 tfac, the Ti atom has moved 3.2 Å from its site, and is already partly removed."], "states": {"about": "All of these are r²SCAN+rVV10's, unless a key names another method. An atom's number is its place in the cell, and a bonded neighbour is any atom within about 1.3 times the sum of the covalent radii. A slab's gap and edges are those of the whole thin slab at its k-points, surface states and underside included, so they aren't the material's own. The dipole is the whole cell's, and is positive where its positive end is on top. Numbers differ from state to state. Positions are those of the reacting atom, its ligands and their bonded neighbours, or of the atoms around a vacancy, with the vacuum along +z.", "each": [{"state": "the starting surface", "formula": "Ti₆₄O₁₂₈", "bonded_neighbours_Å": {"Ti181": "O149 1.77, O189 1.82, O173 1.97, O175 1.97, O164 2.03"}, "bonds_that_tie_it_to_the_surface_Å": {"Ti181": [1.77, 1.82, 1.97, 1.97, 2.03]}, "bader_charges_e": {"Ti181": 2.29}, "gap_eV": {"r²SCAN+rVV10": 2.84, "HSE06-D3(BJ)": 3.98}, "band_edges_from_the_vacuum_eV": {"r²SCAN+rVV10": {"highest_filled": -7.83, "lowest_empty": -4.99}, "HSE06-D3(BJ)": {"highest_filled": -8.55, "lowest_empty": -4.58}}, "dipole_e_Å": 0.01, "positions_Å": "O149 4.03 8.75 16.42; O164 6.37 7.03 17.39; O173 4.08 6.37 18.14; O175 6.32 9.41 18.14; Ti181 4.79 8.19 17.92; O189 3.51 9.14 18.80"}, {"state": "the surface with 2 tfac on its Ti atom and 2 H on its O atoms", "formula": "Ti₆₄C₁₀H₁₀O₁₃₂F₆", "other_starts_relaxed_by_dft_lie_higher_by_eV": [0.32, 0.85, 1.0, 1.02, 1.04], "bonded_neighbours_Å": {"Ti181": "O164 1.85, O149 1.88, O175 1.89, O173 2.00, O195 2.04, O218 2.25", "H193": "O189 0.97", "H194": "O189 0.97"}, "bonds_that_tie_it_to_the_surface_Å": {"Ti181": [1.85, 1.88, 1.89, 2.0]}, "ligands'_bonds_to_metal_atoms_Å": ["tfac: O195–Ti181 2.04, O204–Ti183 1.98", "tfac: O209–Ti184 2.05, O218–Ti157 2.22, O218–Ti181 2.25"], "rise_from_its_starting_place_Å": 0.15, "bader_charges_e": {"Ti181": 2.36, "O195": -1.24, "O204": -1.24, "O209": -1.22, "O218": -1.27, "sum over the ligands": -1.35}, "gap_eV": {"r²SCAN+rVV10": 2.26, "HSE06-D3(BJ)": 3.11}, "dipole_e_Å": 0.52}, {"state": "the surface with 3 tfac on its Ti atom and 3 H on its O atoms", "formula": "Ti₆₄C₁₅H₁₅O₁₃₄F₉", "other_starts_relaxed_by_dft_lie_higher_by_eV": [0.17, 0.2, 0.37], "bonded_neighbours_Å": {"Ti181": "O189 1.77, O210 1.91, O233 1.98, O205 1.99, O196 1.99, O224 2.11", "H193": "O173 0.97", "H194": "O149 0.97", "H195": "O175 0.97"}, "bonds_that_tie_it_to_the_surface_Å": {"Ti181": [1.77]}, "ligands'_bonds_to_metal_atoms_Å": ["tfac: O196–Ti181 1.99, O205–Ti181 1.99", "tfac: O210–Ti181 1.91, O219–Ti182 2.09", "tfac: O224–Ti181 2.11, O233–Ti181 1.98"], "rise_from_its_starting_place_Å": 2.76, "bader_charges_e": {"Ti181": 2.36, "O196": -1.18, "O205": -1.21, "O210": -1.2, "O219": -1.23, "O224": -1.2, "O233": -1.21, "sum over the ligands": -1.84}, "gap_eV": {"r²SCAN+rVV10": 2.43, "HSE06-D3(BJ)": 3.3}, "band_edges_from_the_vacuum_eV": {"r²SCAN+rVV10": {"highest_filled": -6.69, "lowest_empty": -4.26}, "HSE06-D3(BJ)": {"highest_filled": -7.16, "lowest_empty": -3.86}}, "dipole_e_Å": 0.62, "positions_Å": "O149 3.98 8.76 16.43; O173 3.98 6.22 18.33; O175 6.41 9.54 18.33; Ti181 3.57 9.18 20.69; Ti182 -0.44 9.73 18.14; O189 3.53 9.28 18.91; H193 3.92 7.14 18.64; H194 4.71 8.21 16.76; H195 5.46 9.40 18.50; O196 5.14 10.36 21.05; C197 6.29 10.07 21.50; C198 7.23 11.27 21.65; F199 7.98 11.38 20.52; F200 6.59 12.41 21.83; F201 8.09 11.10 22.67; C202 6.80 8.82 21.76; C203 6.09 7.67 21.37; C204 6.68 6.31 21.50; O205 4.93 7.74 20.85; H206 7.80 8.72 22.15; H207 5.95 5.65 21.98; H208 7.61 6.33 22.06; H209 6.85 5.91 20.50; O210 2.24 7.82 20.78; C211 1.41 7.09 21.41; C212 2.02 5.81 21.98; F213 2.67 5.11 21.03; F214 1.11 5.00 22.53; F215 2.93 6.11 22.92; C216 0.08 7.38 21.61; C217 -0.56 8.47 20.96; C218 -1.99 8.79 21.29; O219 0.04 9.16 20.09; H220 -0.51 6.73 22.23; H221 -2.09 9.86 21.43; H222 -2.32 8.25 22.17; H223 -2.63 8.54 20.44; O224 3.43 9.07 22.78; C225 2.56 9.59 23.53; C226 2.53 9.03 24.96; F227 1.78 7.92 24.99; F228 3.76 8.71 25.38; F229 2.00 9.90 25.83; C230 1.62 10.55 23.17; C231 1.61 11.12 21.89; C232 0.64 12.20 21.56; O233 2.41 10.76 20.96; H234 0.93 10.91 23.92; H235 0.02 11.88 20.72; H236 1.18 13.09 21.22; H237 0.01 12.46 22.41"}, {"state": "Htfac", "formula": "C₅H₅O₂F₃", "bonded_neighbours_Å": {"H1": "O11 1.02"}, "bader_charges_e": {"H1": 0.65, "O11": -1.19}}]}, "notes_on_the_results": {"doubts": ["In the surface with 2 tfac on its Ti atom and 2 H on its O atoms the ligands come within 2.8 Å of their periodic images, so its energy is that of a crowded layer.", "In the surface with 3 tfac on its Ti atom and 3 H on its O atoms the ligands come within 2.7 Å of their periodic images, so its energy is that of a crowded layer."]}, "run_times": ["r²SCAN+rVV10 relaxation in our DFT code, with the learned potential PET-MAD choosing the steps, 12 runs (192 to 237 atoms): 134 to 787 s each on 16 vCPUs (AMD EPYC, AMD EPYC 9755, Intel Xeon).", "r²SCAN+rVV10 single point in our DFT code, with a search for lower electronic states, 12 runs (192 to 237 atoms): 296 to 1,749 s each on 16 vCPUs (AMD EPYC, AMD EPYC 9755, Intel Xeon, Intel Xeon Platinum 8488C).", "search for low forms with the learned potential PET-MAD and D3(BJ), 7 runs (195 to 237 atoms): 3,417 to 16,089 s each on 16 vCPUs (AMD EPYC, Intel Xeon).", "search for low forms with the learned potential PET-MAD and D3(BJ) (192 atoms): 4,160 s on 32 vCPUs (AMD EPYC).", "rev-vdW-DF2 single point in our DFT code, with a search for lower electronic states, 3 runs (192 to 237 atoms): 164 to 215 s each on 16 vCPUs (AMD EPYC, AMD EPYC 9755).", "RPBE single point in our DFT code, with a search for lower electronic states, 3 runs (192 to 237 atoms): 111 to 207 s each on 16 vCPUs (AMD EPYC 9755, Intel Xeon).", "HSE06-D3(BJ) single point in our DFT code, with a search for lower electronic states (192 atoms): 30 s on one H200.", "ωB97M-V single point in our DFT code, with a search for lower electronic states (192 atoms): 55 s on one H200.", "HSE06-D3(BJ) single point in our DFT code, with a search for lower electronic states, 2 runs (222 to 237 atoms): 32 to 36 s each on one H100.", "ωB97M-V single point in our DFT code, with a search for lower electronic states, 2 runs (222 to 237 atoms): 88 to 101 s each on one H100.", "search for a molecule's low forms with the learned potential OrbMol-v2 (15 atoms): 101 s on 8 vCPUs (AMD EPYC).", "r²SCAN+rVV10 relaxation of a molecule in our DFT code, with the learned potential OrbMol-v2 choosing the steps (15 atoms): 47 s on 16 vCPUs (AMD EPYC).", "r²SCAN+rVV10 single point of a molecule in our DFT code, with a search for lower electronic states (15 atoms): 43 s on 16 vCPUs (AMD EPYC).", "rev-vdW-DF2 single point of a molecule in our DFT code, with a search for lower electronic states (15 atoms): 20 s on 16 vCPUs (AMD EPYC).", "RPBE single point of a molecule in our DFT code, with a search for lower electronic states (15 atoms): 10 s on 16 vCPUs (AMD EPYC).", "HSE06-D3(BJ) single point of a molecule in our DFT code, with a search for lower electronic states (15 atoms): 19 s on one H200.", "ωB97M-V single point of a molecule in our DFT code, with a search for lower electronic states (15 atoms): 22 s on one H200."]}